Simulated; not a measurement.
{"formula": "Na2Ca3I8", "space_group": "C2/m", "property": "refractive index and optical absorption", "method": {"name": "r²SCAN with spin–orbit coupling, by independent particles, with the shift that would give HSE06's gap without the coupling, and without excitons, local fields or phonons", "program": "dft", "known_error": "In our tests it missed 15 measured gaps of compounds of Tl, Pb or Bi by 0.4 eV on average, mostly too low, and eight refractive indices were 4% too high."}, "notes": ["Each transition is smeared by 0.1 eV, which limits how well an onset is placed.", "The onsets rest on HSE06's gap, which is too narrow in such halides, and leave out excitons, which lower a real edge and so take back part of that error. In our tests on five, that gap lay from 1.5 eV under the measured edge of absorption to 0.3 above it.", "The remaining notes are on the crystal's structure and ground state.", "The gap of a halide in r²SCAN+rVV10 is typically 25 to 35% too narrow, by our tests.", "With spin–orbit coupling a gap in r²SCAN+rVV10 is usually too narrow, so it needn't be nearer the real one than the gap without."], "caution": "The crystal's structure or ground state is in some doubt; see the notes after the results.", "values": {"refractive_index_at_long_wavelengths": 1.88, "electronic_permittivity": 3.53, "refractive_index_at_589_nm": 1.93, "birefringence_at_long_wavelengths": 0.008, "birefringence_at_589_nm": 0.009, "abbe_number": 24, "onset_of_direct_absorption_at_1_per_μm_eV": 4.88, "onset_above_band_gap_eV": 0.31, "onset_of_direct_absorption_at_10_per_μm_eV": 5.16, "direct_absorption_at_589_nm_per_μm": 0, "efficiency_of_an_ideal_solar_cell_0.5_μm_thick_by_direct_absorption_percent": 0.0}, "structure": {"cell": {"a": 14.514, "b": 9.037, "c": 7.749, "beta": 91.28}, "sites": [["Na", "4i", 0.274, 0, 0.9816], ["Ca", "2a", 0, 0, 0], ["Ca", "4h", 0, 0.2548, 0.5], ["I", "4i", 0.1226, 0, 0.3357], ["I", "4i", 0.3758, 0, 0.64], ["I", "8j", 0.1256, 0.2373, 0.8347]], "relaxed_in": "r²SCAN+rVV10", "starting_structure": "a calculated one from the Alexandria database"}, "ground_state": {"method": "r²SCAN+rVV10", "program": "dft", "energy_above_hull_meV_per_atom": 27, "magnetic_order": "none"}, "notes_on_the_results": {"notes": ["Every transition is moved up by 0.60 eV, which without the coupling would make the least direct gap 4.89 eV, as in HSE06. The coupling narrows r²SCAN's least direct gap by 0.30 eV, to 3.99 eV, which the shift makes 4.59 eV. It narrows r²SCAN's band gap by 0.30 eV, and the same change turns the 4.87 eV in HSE06 into 4.57 eV.", "The polarisations' onsets lie close together: their spread, from where one reaches 1 per μm to where all do, is 0.06 eV.", "Up to 12 eV, the mean ε₂, smoothed by 0.1 eV, has a peak of 6.2 at 7.5 eV.", "Without the coupling, by the same functional and shift, absorption would reach 1 per μm at 5.07 eV, which is 0.20 eV above its band gap of 4.87 eV; the index at 589 nm would be 1.93; the Abbe number would be 25.0; a film's efficiency would be 0.0%.", "The remaining notes are on the crystal's structure and ground state.", "The crystal's relaxation moved far from the starting structure."]}, "run_times": {"this_property": ["r²SCAN single point, 2 runs (13 atoms): 12 s (24 k-points) and 27 s (80 k-points) on 4 vCPUs (Intel Xeon).", "r²SCAN single point with band energies (13 atoms, 24 k-points, bands at 76 k-points): 28 s on 16 vCPUs (Intel Xeon).", "r²SCAN single point with band energies (13 atoms, 24 k-points, bands at 26 k-points): 45 s on 4 vCPUs (Intel Xeon).", "HSE06 single point with band energies (13 atoms, 12 k-points, bands at 5 k-points): 42 s on 16 vCPUs (Intel Xeon).", "r²SCAN+SOC single point with band energies (13 atoms, 24 k-points, with a search for the band edges over many further k-points): 25 s on 16 vCPUs (Intel Xeon).", "r²SCAN+SOC single point with independent-particle optics (13 atoms, 50 k-points, 400-point k-mesh for the optics, 384 bands): 14 min on 16 vCPUs (Intel Xeon).", "r²SCAN single point with independent-particle optics (13 atoms, 50 k-points, 400-point k-mesh for the optics, 192 bands): 2.2 min on 16 vCPUs (Intel Xeon).", "r²SCAN single point with independent-particle optics (13 atoms, 36 k-points, 192 bands, k·p interpolation between the k-points): 3.7 min on 4 vCPUs (Intel Xeon).", "Together these used 5.2 vCPU-hours."]}}